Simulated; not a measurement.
{"formula": "C6H5N3", "space_group": "P2_1/m", "property": "electric field gradients and quadrupole couplings", "method": {"name": "r²SCAN+rVV10", "program": "dft", "known_error": "In our tests on 74 crystals, 83 quadrupole couplings of various elements lay typically 10% from the measured ones, and within 25% four times in five, though small ones can be far off."}, "notes": ["The gradients are for atoms at rest. Vzz is the tensor's principal value of largest size. A coupling is the size of eQVzz/h, for the isotope's tabulated quadrupole moment Q (Stone, IAEA, INDC(NDS)-0833, 2021). A site's number counts its element's sites in the structure's order.", "Our tests had no ²H, and no ¹⁴N in a molecule. Where water or a CH₃, NH₃ or NH₄ group turns, a measured coupling is an average, and can be far smaller.", "The remaining notes are on the crystal's structure and ground state.", "In a crystal of molecules, the gap in r²SCAN+rVV10 was typically 35 to 45% narrower than by G₀W₀ in our tests."], "caution": "The crystal's structure or ground state is in some doubt; see the notes after the results.", "structure": {"cell": {"a": 3.784, "b": 7.747, "c": 9.302, "beta": 84.87}, "sites": [["C", "2e", 0.0952, 0.25, 0.1547], ["C", "2e", 0.2834, 0.25, 0.0169], ["C", "2e", 0.4316, 0.25, 0.8964], ["C", "2e", 0.6938, 0.25, 0.4098], ["C", "4f", 0.0134, 0.5974, 0.7738], ["H", "2e", 0.5562, 0.25, 0.789], ["H", "4f", 0.0578, 0.5264, 0.1773], ["H", "4f", 0.3799, 0.1349, 0.5701], ["N", "2e", 0.4883, 0.25, 0.5346], ["N", "4f", 0.2092, 0.5952, 0.6488]], "relaxed_in": "r²SCAN+rVV10", "starting_structure": "a measured one from the Crystallography Open Database"}, "values": {"sites": {"C1": {"Vzz_1e21_V_per_m2": -1.32, "asymmetry": 0.22}, "C2": {"Vzz_1e21_V_per_m2": -2.44, "asymmetry": 0.11}, "C3": {"Vzz_1e21_V_per_m2": -2.17, "asymmetry": 0.41}, "C4": {"Vzz_1e21_V_per_m2": 2.55, "asymmetry": 0.13}, "C5": {"Vzz_1e21_V_per_m2": 3.88, "asymmetry": 0.43}, "H1": {"Vzz_1e21_V_per_m2": 3.15, "asymmetry": 0.01, "isotope": "2H", "quadrupole_coupling_size_MHz": 0.218, "highest_NQR_line_MHz": 0.164}, "H2": {"Vzz_1e21_V_per_m2": 2.75, "asymmetry": 0.07, "isotope": "2H", "quadrupole_coupling_size_MHz": 0.19, "highest_NQR_line_MHz": 0.146}, "H3": {"Vzz_1e21_V_per_m2": 2.96, "asymmetry": 0.19, "isotope": "2H", "quadrupole_coupling_size_MHz": 0.205, "highest_NQR_line_MHz": 0.164}, "N1": {"Vzz_1e21_V_per_m2": -6.51, "asymmetry": 0.42, "Vzz_axis": "at 84° to the line to its nearest atom, an H", "isotope": "14N", "quadrupole_coupling_size_MHz": 3.22, "highest_NQR_line_MHz": 2.75}, "N2": {"Vzz_1e21_V_per_m2": -7.71, "asymmetry": 0.11, "Vzz_axis": "at 55° to its shortest bond (to C)", "isotope": "14N", "quadrupole_coupling_size_MHz": 3.81, "highest_NQR_line_MHz": 2.96}}}, "ground_state": {"method": "r²SCAN+rVV10", "program": "dft", "energy_above_hull_meV_per_atom": 308, "magnetic_order": "none"}, "notes_on_the_results": {"notes": ["By Löwdin's projections, N1's p orbital along the axis of Vzz holds 1.64 electrons, and the two across it 1.29 each on average; N2's p orbital along the axis of Vzz holds 1.58 electrons, and the two across it 1.19 each on average. These counts move charge from anions to cations, so they compare only between sites with like neighbours, and to about 0.03 electron. In our tests such counts followed large changes of a gradient, but not always those of about 10%.", "The remaining notes are on the crystal's structure and ground state.", "Its volume ends 6% smaller and its cell's a ends 13% shorter than in the measured structure from which it began. The calculation leaves out thermal and zero-point expansion."]}, "run_times": {"this_property": ["r²SCAN+rVV10 single point with electric field gradients (28 atoms, 144 k-points): 9 s on 16 vCPUs (AMD EPYC).", "r²SCAN+rVV10 single point (28 atoms, 144 k-points): 12 s on 16 vCPUs (AMD EPYC).", "Together these used 5.6 vCPU-minutes."]}}